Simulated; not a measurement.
{"material": "amorphous Si₅₀La₃₀Hf₂₀ oxide", "nominal_atomic_percent": {"Hf": 7.02, "La": 10.53, "O": 64.91, "Si": 17.54}, "how_its_cells_were_made": "The learned potential PET-MAD-S 1.6 cooled 6 melts of about 98 atoms (starting temperature 3900 to 4400 K) at 86 to 98 K/ps, with its pressure corrected to DFT's, to 45% of their starting temperature, and then to 300 K in a few ps. VASP, in r²SCAN+rVV10 without spin, then relaxed each glass's atoms and volume at 0 K. Springs kept the hot anions from pairing. So fast a quench leaves more disorder than a real glass has, and the composition may really crystallise or unmix.", "cell": "Number 3 of 6. One cell's values scatter about the glass's.", "atoms_in_the_cell": {"Hf": 7, "La": 10, "O": 63, "Si": 17}, "structure": {"method": "A learned potential's quench, last relaxed in r²SCAN+rVV10 by our DFT code.", "cubic_cell_side_angstrom": 11.22, "positions_angstrom": {"Hf": [[6.3, 7.33, 10.9], [3.08, 0.85, 3.25], [8.29, 1.09, 0.49], [8.34, 9.58, 9.7], [6.27, 7.61, 4.91], [8.44, 9.57, 6.67], [7.79, 6.27, 2.26]], "La": [[2.69, 6.21, 0.69], [5.35, 0.64, 8.84], [0.59, 9.94, 7.56], [5.68, 3.41, 0.48], [10.58, 4.21, 6.06], [5.78, 10.21, 1.61], [3.56, 7.29, 8.51], [10.4, 4.01, 1.65], [7.81, 2.41, 3.48], [2.53, 3.38, 8.75]], "O": [[2.84, 9.22, 5.08], [1.35, 1.62, 0.4], [1.17, 0.69, 2.84], [1.77, 3.08, 5.82], [9.44, 6.32, 1.0], [2.38, 7.47, 3.16], [9.59, 9.12, 8.19], [9.95, 8.89, 5.49], [9.26, 0.23, 6.64], [0.44, 4.62, 8.09], [5.8, 3.28, 9.26], [8.73, 4.6, 3.05], [6.7, 5.56, 0.66], [8.06, 3.0, 0.96], [7.66, 4.91, 7.96], [0.91, 5.56, 2.09], [7.7, 2.14, 7.92], [4.34, 7.39, 10.75], [6.18, 5.94, 3.63], [5.86, 3.39, 3.01], [9.11, 0.0, 10.31], [6.87, 7.99, 1.58], [7.19, 10.28, 8.15], [4.89, 10.76, 6.28], [10.14, 8.64, 10.95], [10.71, 6.17, 9.95], [8.26, 7.36, 10.05], [5.97, 5.93, 6.27], [6.97, 1.0, 5.61], [6.39, 1.04, 10.98], [0.87, 9.97, 9.7], [0.11, 3.41, 3.8], [4.87, 8.34, 3.64], [3.43, 1.18, 9.97], [4.3, 4.62, 4.8], [0.22, 10.42, 0.99], [9.81, 6.21, 5.86], [4.82, 8.14, 6.34], [3.29, 10.01, 2.56], [1.42, 8.08, 0.3], [3.66, 1.97, 7.3], [4.21, 5.11, 2.07], [2.71, 0.66, 5.18], [7.59, 7.61, 6.78], [11.02, 7.22, 3.78], [3.91, 1.3, 1.36], [8.87, 2.68, 5.64], [10.22, 1.54, 1.46], [6.0, 6.79, 8.81], [5.25, 0.29, 3.76], [3.78, 5.03, 7.43], [2.77, 2.9, 3.36], [3.09, 9.55, 7.7], [2.1, 5.68, 9.66], [1.18, 1.08, 7.39], [6.5, 9.39, 10.65], [3.18, 3.44, 11.11], [8.3, 7.41, 4.03], [1.09, 7.34, 7.99], [7.63, 0.32, 2.17], [1.61, 5.29, 4.55], [5.88, 3.47, 6.64], [6.9, 9.68, 5.04]], "Si": [[8.28, 1.48, 6.52], [0.7, 6.04, 8.85], [0.41, 0.72, 1.44], [6.77, 3.51, 8.01], [9.68, 7.07, 10.81], [6.93, 6.37, 7.59], [2.35, 1.59, 6.41], [3.88, 9.46, 6.32], [0.48, 9.28, 11.08], [5.05, 4.75, 3.36], [2.96, 1.83, 0.16], [1.66, 3.63, 4.24], [9.77, 7.43, 4.82], [3.3, 8.76, 3.57], [4.85, 4.68, 6.3], [5.97, 11.03, 5.1], [1.14, 6.41, 3.44]]}}, "density": {"method": "The volume that VASP's r²SCAN+rVV10 gave after the learned potential's quench.", "known_error": "It was 4% from the measured density (root mean square) in 45 oxide glasses and dense films.", "g_per_cm3": 4.85}, "thermal_conductivity": {"method": "Calculated by the harmonic theory of Allen and Feldman, in r²SCAN+rVV10 without spin, by our plane-wave PAW DFT code. That relaxed the cell's atoms again at its volume, to 0.003 eV/Å, and found its force constants by perturbation theory, at 500 eV and Γ. They were interpolated to 4×4×4 wavevectors, with the long-ranged forces of the Born charges. A mode's diffusivity sums its couplings to the others by the heat flux, and we gave that sum's delta function a Gaussian's standard deviation of 1.3 meV, which is four spacings of the lower half of the modes. The modes have Bose–Einstein statistics, and the structure is frozen at every temperature. Anharmonicity, the long free paths of sound waves, any electrons' heat and a film's interfaces are left out.", "known_error": "It usually reads low, and it failed its check on films. For about 55 bulk oxide glasses at room temperature, it gave a median 0.8 of the measured value, and 0.65 to 1.1 for eight in ten. About a quarter of those were measured as diffusivities, which we multiplied by our own heat capacities. For 19 oxide and nitride films the median was 0.8 too, but that range was 0.5 to 1.6, and it predicted the changes between one laboratory's films no better than assuming none. In–Zn and In–Ga–Zn oxides read 0.45 to 0.75, and no oxide of Hf or Zr could be checked. Other temperatures are nearly unchecked, and the cold values can be much lower still, as Si₃N₄'s was at 100 K.", "at_300_k_w_per_m_k": 0.568, "along_x_y_and_z_at_300_k_w_per_m_k": [0.549, 0.618, 0.538], "by_temperature_w_per_m_k": {"100 K": 0.307, "150 K": 0.407, "200 K": 0.478, "250 K": 0.53, "300 K": 0.568, "400 K": 0.621, "500 K": 0.654, "600 K": 0.675}}, "dielectric_response": {"method": "Perturbation theory in r²SCAN+rVV10 by our DFT code, on a shifted 2×2×2 mesh, with the ions' part from the harmonic modes at Γ. One soft mode can dominate that part in a cell.", "known_error": "These weren't themselves checked against measurements. In 356 oxide cells both constants were a median 2% above those of a method in VASP, whose static constant erred by about 25% against measured oxides. That one was 1.6 to 1.8 times too high for five of nine films with much La or Zr, and only 0.4 to 0.6 of the four highest measured constants, those of Nb₂O₅, SrTa₂O₆, LaLuO₃ and a bismuth borate.", "electronic_dielectric_constant": 3.1, "static_dielectric_constant": 12.2, "mean_born_charges_e": {"Hf": 4.54, "La": 3.97, "O": -2.03, "Si": 3.32}}, "run_times": ["r²SCAN+rVV10 relaxation, perturbation theory with a field and Allen–Feldman sums in our DFT code (97 atoms): 579 s on 16 vCPUs (AMD EPYC)."]}